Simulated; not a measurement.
{"formula": "GdPd2Ge2", "space_group": "I4/mmm", "property": "a calculation that gave no result", "of": {"calculation": "the Boltzmann equation for a magnet"}, "method": {"name": "An attempt at harmonic phonons and their coupling to each spin's electrons by linear response in PBEsol, without spin–orbit coupling, and then at the Boltzmann equation", "program": "dft"}, "notes": ["The remaining notes are on the crystal's structure and ground state.", "r²SCAN can choose the wrong magnetic order in a metal."], "structure": {"cell": {"a": 4.258, "c": 10.14}, "sites": [["Gd", "2a", 0, 0, 0], ["Pd", "4d", 0, 0.5, 0.25], ["Ge", "4e", 0, 0, 0.3799]], "relaxed_in": "r²SCAN", "starting_structure": "a calculated one from the Materials Project"}, "ground_state": {"method": "r²SCAN", "program": "dft", "energy_above_hull_meV_per_atom": 0, "magnetic_order": "antiferromagnetic"}, "notes_on_the_results": {"notes": ["No value is given. Its electrons' response to the phonons didn't converge. For the linear response, the crystal was first relaxed again in PBEsol, where its volume is 2.2% smaller. The moments within its atoms' spheres are 2% below the ground state's. PBEsol treats the f electrons of Gd as ordinary band electrons, which is wrong where they are nearly localised."]}, "run_times": {"this_calculation": ["PBEsol single point (10 atoms, 72 k-points, spin-polarised): 12 s on 4 vCPUs (AMD EPYC).", "PBEsol single point (10 atoms, 480 k-points, spin-polarised): 21 s on 16 vCPUs (AMD EPYC).", "PBEsol relaxation (10 atoms, 240 k-points, spin-polarised, 6 steps): 19 s on 16 vCPUs (AMD EPYC).", "PBEsol DFPT electron–phonon coupling with its ground state and Boltzmann resistivity, with its SCF unconverged (10 atoms, 324 k-points, 12-point q-mesh, spin-polarised): 5.0 h on 60 vCPUs (Intel Xeon).", "Together these used 300 vCPU-hours."]}}